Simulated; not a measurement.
{"formula": "Co2AuTe4", "space_group": "Fd-3m", "property": "relaxed structure and formation energy", "method": {"name": "r²SCAN", "program": "dft", "known_error": "On compounds other than oxides and halides in our tests, it missed measured formation enthalpies by 0.06 eV per atom and volumes by 1.6% on average. Its competing phases and elements may have used any of our builds. Put on one zero, their energies agreed within 0.13 meV per atom in nine of ten, but about one magnetic run in fifty ended in another state."}, "notes": ["A learned potential took the relaxation's first steps, and DFT finished it. No distortion of lower symmetry was looked for, except any that an order of spins or orbitals brings, so the crystal may be unstable against one.", "The values with spin–orbit coupling rest on a further run, with no atom moved. All the others leave it out.", "The hull is built from a list of measured and predicted phases of these elements, in the same method. Most of those were relaxed by a learned potential and then loosely by DFT, which in a few left the potential's cell as it was.", "In our tests the cohesive energies of 22 transition metals missed by 0.4 eV per atom on average, and a compound carries its elements' errors in proportion.", "The states at the Fermi level are averaged over about 0.1 eV.", "The formation energy is relative to ferromagnetic fcc Co (lower in r²SCAN than its usual form), fcc Au and trigonal Te.", "Our list of phases has no other structure of this formula, so none was compared."], "structure": {"origin_choice": 2, "cell": {"a": 10.913}, "sites": [["Co", "16c", 0, 0, 0], ["Au", "8b", 0.375, 0.375, 0.375], ["Te", "32e", 0.2336, 0.2336, 0.2336]], "relaxed_in": "r²SCAN", "before_relaxation": {"source": "a calculated one from the Alexandria database", "space_group": "Fd-3m", "origin_choice": 2, "cell": {"a": 10.982}, "sites": [["Co", "16c", 0, 0, 0], ["Au", "8b", 0.375, 0.375, 0.375], ["Te", "32e", 0.2328, 0.2328, 0.2328]]}}, "values": {"formation_energy_eV_per_atom": -0.151, "energy_above_hull_meV_per_atom": 0, "cohesive_energy_eV_per_atom": 3.29, "band_gap_eV": 0.0, "states_at_fermi_level_per_eV_per_atom": 0.32, "unenhanced_sommerfeld_coefficient_mJ_per_K2_per_mol_of_atoms": 0.75, "density_g_per_cm3": 8.44, "volume_Å3_per_atom": 23.21, "magnetic_order": "none", "formation_energy_with_spin_orbit_eV_per_atom": -0.15, "band_gap_with_spin_orbit_eV": 0.0, "states_at_fermi_level_with_spin_orbit_per_eV_per_atom": 0.3, "dimensions_of_bonding": 3, "is_polar": false, "nearest_neighbours_Å": {"Co–Te": 2.56, "Au–Te": 2.67}, "neighbours": {"Co": "6 Te at 2.56 Å [CoTe₆ octahedron, angles 82 to 98°]", "Au": "4 Te at 2.67 Å [AuTe₄ tetrahedron]", "Te": "3 Co at 2.56 Å and 1 Au at 2.67 Å"}, "shortest_distances_of_other_pairs_Å": {"Co–Co": 3.86}, "lowest_mixture_of_other_formulas": [{"formula": "CoTe2", "space_group": "Pnnm", "share_of_atoms": 0.857, "formation_energy_eV_per_atom": -0.167, "structure_is_from": "the Materials Project"}, {"formula": "Au", "share_of_atoms": 0.143}], "energy_above_that_mixture_meV_per_atom": -8}, "notes_on_the_results": {"notes": ["Through its 6 Te, Co shares edges with 6 Co, and corners with 6 Au. Through its 4 Te, Au shares corners with 12 Co.", "The relaxed crystal is itself among the listed phases, one from Alexandria.", "No lower state came from starting with parallel or opposed spins."]}, "run_times": {"relaxation_and_ground_state": ["The learned potential PET-OMat, first guess at the structure, which DFT may not use (14 atoms): 11 s on 4 vCPUs (AMD EPYC).", "r²SCAN single point, 7 runs (14 atoms): from 10 s (5×5×5 k-mesh, light settings) to 26 s (5×5×5 k-mesh, spin-polarised, light settings) on 4 vCPUs (AMD EPYC), summing to 2.0 min.", "r²SCAN single point, 3 runs (spin-polarised, light settings): from 16 s (14 atoms, 5×5×5 k-mesh) to 52 s (28 atoms, 54 k-points) on 16 vCPUs (AMD EPYC), summing to 1.9 min.", "r²SCAN relaxation (14 atoms, 5×5×5 k-mesh, 5 steps): 10 s on 16 vCPUs (AMD EPYC).", "r²SCAN single point with band energies (14 atoms, 5×5×5 k-mesh, bands at 47 k-points): 11 s on 16 vCPUs (AMD EPYC).", "r²SCAN single point with density of states (14 atoms, 4×4×4 k-mesh, 8×8×8 k-mesh for the density of states): 15 s on 4 vCPUs (AMD EPYC).", "r²SCAN+SOC single point with density of states (14 atoms, 4×4×4 k-mesh, 8×8×8 k-mesh for the density of states): 21 s on 16 vCPUs (AMD EPYC).", "Together these used 51 vCPU-minutes."]}}